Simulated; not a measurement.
{"fragment": "HCO", "formula": "CHO", "face": "δ-Ni₂Si(100)", "about": "Part of a network of reactions for the thermal atomic layer deposition of Ni2Si on itself. The slab was cut from the crystal at rev-vdW-DF2's lattice (a = 5.016, b = 3.715, c = 7.040 Å), and is 6.9 Å thick, with its lowest 44% of atoms held and Ni outermost. In rev-vdW-DF2 it had the lowest surface energy, by only 1 to 3%, of 57 endings of 9 low-index faces that aren't polar, each in its smallest cell, at chemical potentials midway between those of the film's equilibria with its two neighbouring solids. In rev-vdW-DF2's tests of this slab with Cl, CO and an adatom, a finer k-mesh than the energies' moved an energy of adsorption by up to 0.007 eV (0.5%), a wider cell (where the site was the same) by 0.009 eV (0.7%), and more held layers by 0.07 eV (5.0%), where the percentages are of those energies' mean size. The film is taken to be this form of the crystal, though it may grow in another, or be amorphous.", "method": "Plane-wave PAW DFT. rev-vdW-DF2 made the structures and vibrations, from starts that learned potentials proposed, and r²SCAN+rVV10, optB88-vdW and RPBE are single points on those structures. optB88-vdW is close kin to rev-vdW-DF2, so their agreement shows little, and RPBE has no dispersion, so it binds large fragments too weakly. A star marks what is adsorbed. Each fragment is alone in its cell on a clean face, where a film that grows is crowded and rough. Energies are electronic, with no zero-point energy unless they say so. The slab is Ni48Si24, with its lowest 32 atoms held, in a cell of 1.05 nm² by 22.5 Å, with a dipole correction. Its k-mesh is 2×2 shifted for structures and 3×3 for energies, which are extrapolated from a Gaussian smearing of 0.2 eV. Each energy had a search for lower electronic states. rev-vdW-DF2's also tested for a magnet, and the other methods have spin only where it found one. Free molecules and solids were relaxed in rev-vdW-DF2 too, in cells and meshes of their own, and each method has one cutoff for them and the slab. Atoms count as bonded within 1.22 times the sum of their covalent radii plus 0.1 Å, and hollows of different stacking aren't told apart. Wavenumbers are with the slab held still, so by the reduced mass the stretch of a bond to one of its atoms is too low, by up to about half where that atom is much the lighter.", "search": "The learned potential PET-MAD relaxed 40 starts, which were made by docking it at random sites. It then tried 16 changes to the lowest. Another learned potential relaxed 96 more starts. DFT relaxed 2 of the proposed structures.", "known_errors": ["Against 9 binding energies of H, O and small molecules on Ru, Rh and Ir, derived from measurements, the mean absolute error was 0.33 eV (29% of the mean size) in rev-vdW-DF2, 0.49 (43%) in r²SCAN+rVV10, 0.33 (29%) in optB88-vdW and 0.29 (25%) in RPBE. In rev-vdW-DF2, all of them were too strong. RPBE's error is mostly that of NH₃ and two alkanes, which it binds too weakly or not at all. In rev-vdW-DF2, 7 differences between them of over 0.2 eV (0.61 on average) were 25% off, and 100% had the right sign. So rev-vdW-DF2 missed our pass mark (0.2 eV and 25%, with differences under 50% off and 85% right in sign). Trends between faces are barely tested. No measured case had a halogen, a precursor or a large ligand, or was on Mo or a compound.", "A random 75 early fragments were searched again, about three times as hard and from another seed. In rev-vdW-DF2 that found a state over 0.1 eV lower (3% of a mean formation energy) in 6 of them, by at most 0.8 eV. The larger ones among them had had about 50 to 65 starts on PET-MAD, where later ones have 112."], "first_starts_that_became_something_else_on_PET-MAD": {"CO* + H*": 8}, "formation_energy_eV": {"reaction": "CH4(g) + H2O(g) → HCO* + 2.5 H2(g)", "rev-vdW-DF2": 1.42, "r²SCAN+rVV10": 1.51, "optB88-vdW": 1.38, "RPBE": 2.0, "range": "0.62 eV, 39% of their mean size (0.13 eV without RPBE)", "signs": "agree"}, "in_rev-vdW-DF2": {"bonded": "C to 1 Ni; O to 1 Ni", "bonds_to_the_slab_Å": {"C1–Ni(s)": [1.86], "O3–Ni(s)": [1.97]}, "own_bonds_Å": {"C1–H2": 1.12, "C1–O3": 1.25}, "bader_charge_e": -0.37, "bader_charges_e": {"C1": 0.66, "H2": 0.06, "O3": -1.08}, "work_function_eV": {"clean": 4.95, "with_it": 4.89}, "d_band_centre_of_the_bonded_atoms_when_clean_eV": -1.33, "largest_move_of_a_slab_atom_Å": 0.29, "wavenumbers_cm-1": "111 256 265 340 479 732 1210 1442 2770", "poses_and_their_eV_above_it_on_the_structures_mesh": [["C to 1 Ni; O to 1 Ni", 0.0], ["C to 1 Ni; O to 1 Ni", 0.25]], "structure_Å": "C1 0.00 0.00 1.56; H2 -0.48 0.29 2.53; O3 0.90 -0.86 1.67; Ni(s) -0.68 0.84 0.06; Ni(s) 1.82 -1.56 0.07"}, "run_times": ["a search for a fragment's poses with the learned potential PET-MAD (75 atoms): 236 s on 16 vCPUs (AMD EPYC).", "relaxations with a learned potential, and not DFT (75 atoms): 19 s on one shared H100.", "rev-vdW-DF2 relaxation of a slab, 3 runs (72 to 75 atoms): 23 to 115 s each on 16 vCPUs (AMD EPYC).", "rev-vdW-DF2 single point on a slab, with a search for lower electronic states, 3 runs (72 to 75 atoms): 21 to 312 s each on 16 vCPUs (AMD EPYC).", "r²SCAN+rVV10 single point on a slab, with a search for lower electronic states, 2 runs (72 to 75 atoms): 89 to 96 s each on 16 vCPUs (AMD EPYC).", "optB88-vdW single point on a slab, with a search for lower electronic states, 2 runs (72 to 75 atoms): 32 to 39 s each on 16 vCPUs (AMD EPYC).", "RPBE single point on a slab, with a search for lower electronic states, 2 runs (72 to 75 atoms): 26 to 29 s each on 16 vCPUs (AMD EPYC).", "rev-vdW-DF2 force constants of an adsorbate by finite differences in the DFT code (75 atoms): 226 s on 16 vCPUs (AMD EPYC)."]}